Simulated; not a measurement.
{"formula": "MgS", "space_group": "F-43m", "property": "phonon spectrum", "method": {"name": "harmonic phonons by finite displacements in r²SCAN", "program": "The DFT code for the forces and phonopy 4.13 for the interpolation, with our own scripts for the force constants and sums", "known_error": "In our tests of r²SCAN on insulators without moments, the highest optical frequency at Γ, without any longitudinal shift, was typically 1.3% from the measured one (91 crystals) and the entropy at 298 K 1.2% (62), with nine in ten within about 6 and 4%, but one soft polar mode was 30% too low."}, "notes": ["The force constants are from frozen waves at 16 distinct wavevectors, on a superlattice that is at least 24 Å across.", "The LO–TO splitting is from Born charges and ε∞ found by perturbation theory with r²SCAN.", "The optical frequencies at Γ are without the shift of the longitudinal modes.", "The sums over the modes are given whether or not the crystal survives to each temperature, and leave out anharmonicity and thermal expansion.", "An instability between the calculated wavevectors could be missed, as could a weak one to a uniform strain.", "The Debye temperature is that of a Debye spectrum with the same mean frequency, and can lie far from the usual one, which rests on the sound waves.", "The dispersion's lines are in the reciprocal axes of the conventional cell, and run from Γ up to the wave that doubles the primitive cell. A point with * is interpolated, which is least sure for the lowest branches, and can make a real mode imaginary. At ζ = 0 the longitudinal modes have their shift for that direction.", "The remaining notes are on the crystal's structure and ground state.", "The gap in r²SCAN is typically 20 to 30% too narrow, by our tests."], "values": {"has_imaginary_modes": false, "highest_frequency_cm-1": 433, "optical_frequencies_at_gamma_cm-1": [336, 336, 336], "highest_longitudinal_frequency_at_gamma_cm-1": 433, "frequencies_at_zone_boundary_cm-1": {"L": [87, 87, 282, 332, 332, 342], "X": [131, 131, 290, 330, 330, 346]}, "dispersion_cm-1": {"(ζ, 0, 0)": {"ζ = 0": [0, 0, 0, 336, 336, 433], "ζ = 1/4*": [54, 54, 88, 335, 335, 426], "ζ = 1/2*": [100, 100, 172, 332, 332, 407], "ζ = 3/4*": [123, 123, 246, 331, 331, 374], "ζ = 1": [131, 131, 290, 330, 330, 346]}, "(ζ, ζ, 0)": {"ζ = 0": [0, 0, 0, 336, 336, 433], "ζ = 1/4*": [49, 84, 131, 334, 335, 413], "ζ = 1/2*": [95, 155, 223, 330, 337, 363], "ζ = 3/4*": [123, 176, 273, 319, 329, 344], "ζ = 1": [131, 131, 290, 330, 330, 346]}, "(ζ, ζ, ζ)": {"ζ = 0": [0, 0, 0, 336, 336, 433], "ζ = 1/8*": [35, 35, 91, 335, 335, 425], "ζ = 1/4*": [66, 66, 171, 333, 333, 404], "ζ = 3/8*": [81, 81, 244, 333, 333, 369], "ζ = 1/2": [87, 87, 282, 332, 332, 342]}}, "density_of_states": {"bin_width_cm-1": 25, "percent_of_modes": [0, 1, 2, 7, 10, 9, 6, 2, 2, 3, 7, 1, 3, 38, 5, 3, 2, 0]}, "mean_frequency_cm-1": 249, "mean_frequency_by_element_cm-1": {"Mg": 260, "S": 239}, "debye_temperature_of_the_mean_frequency_K": 479, "widest_gap_cm-1": 22, "branch_groups": [{"branches": 3, "range_cm-1": [0, 289], "kinetic_energy_percent": {"S": 59, "Mg": 41}}, {"branches": 3, "range_cm-1": [311, 433], "kinetic_energy_percent": {"Mg": 59, "S": 41}}], "zero_point_energy_meV_per_atom": 46.4, "vibrational_free_energy_meV_per_atom": {"50 K": 46, "100 K": 44, "200 K": 32, "298 K": 10, "600 K": -96, "1000 K": -294}, "vibrational_entropy_J_per_K_mol_atoms": {"50 K": 1.8, "100 K": 6.5, "200 K": 16.8, "298 K": 25.0, "600 K": 41.2, "1000 K": 53.7}, "isochoric_heat_capacity_J_per_K_mol_atoms": {"50 K": 4.0, "100 K": 10.6, "200 K": 18.8, "298 K": 21.8, "600 K": 24.1, "1000 K": 24.6}, "isochoric_specific_heat_at_298_K_J_per_g_K": 0.773, "mean_on_site_force_constant_N_per_m": {"Mg": 113, "S": 127}, "rms_displacement_along_one_axis_at_298_K_Å": {"Mg": 0.112, "S": 0.105}, "rms_displacement_along_one_axis_at_0_K_Å": {"Mg": 0.06, "S": 0.054}}, "measured": ["Measured on MgS (Fm-3m): heat capacity 45.6 J/(mol K) (298.15 K, evaluated compilation).", "Measured on MgS (Fm-3m): heat capacity 45.6 J/(mol K) (298 K).", "Measured on MgS (Fm-3m): highest zone-centre phonon 240 cm⁻¹ (infrared spectroscopy).", "Measured on MgS (cubic, Fm-3m): standard entropy 50.3 J/(mol K) (298 K).", "Measured on MgS (Fm-3m): standard entropy 50.33 J/(mol K) (298.15 K).", "Measured on MgS (NaCl type, Fm-3m): zone-centre LO phonon 430 cm⁻¹."], "structure": {"cell": {"a": 5.663}, "sites": [["Mg", "4a", 0, 0, 0], ["S", "4c", 0.25, 0.25, 0.25]], "relaxed_in": "r²SCAN", "starting_structure": "a calculated one from the Open Quantum Materials Database"}, "ground_state": {"method": "r²SCAN", "program": "dft", "energy_above_hull_meV_per_atom": 31, "magnetic_order": "none"}, "notes_on_the_results": {"notes": ["The zone's boundary is listed only where a wave doubles the cell. The softest mode there has 55% of its kinetic energy on S and 45% on Mg, and moves the atoms mostly across the wavevector.", "The remaining notes are on the crystal's structure and ground state.", "The crystal lies 31 meV per atom above another structure of this formula, a measured one (COD 9008672) in space group Fm-3m."]}, "run_times": {"this_property": ["r²SCAN single point, 46 runs: from 4 s (2 atoms, 6×6×6 k-mesh) to 13 s (12 atoms, 36 k-points) on 4 vCPUs (AMD EPYC), summing to 7.0 min.", "r²SCAN DFPT permittivity and Born charges with their ground state (2 atoms, 6×6×6 k-mesh, further k-points of its own for the field's response): 6 s on 4 vCPUs (Intel Xeon Platinum 8488C).", "phonopy, phonon spectrum and thermal properties from given force constants (2 atoms): 2 s on 4 vCPUs (AMD EPYC).", "phonopy, phonon density of states from given force constants (2 atoms): 3 s on 4 vCPUs (AMD EPYC).", "phonopy, phonon dispersion from given force constants (2 atoms): 2 s on 4 vCPUs (AMD EPYC).", "Together these used 29 vCPU-minutes."]}}